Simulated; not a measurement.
{"formula": "In4Se3", "space_group": "Pnnm", "property": "sound speeds, the Debye temperature, and rough estimates of the thermal conductivity", "method": {"name": "Christoffel's equation for sound, starting from the crystal as relaxed in r²SCAN+D3", "program": "dft", "run_in": "r²SCAN+D3", "by_quantity": ["Debye temperature, longitudinal speed of sound, transverse speed of sound: r²SCAN+D3, from the elastic constants"], "in_general": "The elastic constants, from strained cells in the ground state's own method, give the speeds and the Debye temperature. Cahill's model gives the conductivity of a glass, and Slack's formula a rough one for the crystal, with no scattering calculated and the anharmonicity guessed from Poisson's ratio. In our test on 51 measured crystals, with r²SCAN's elastic constants, Slack's was typically off by a factor of 2.6, either way. The ground state's own program gives the stresses. Our own scripts fit the elastic constants to them, and apply the published formulas."}, "structure": {"cell": {"a": 12.374, "b": 15.327, "c": 4.099}, "sites": [["In", "4g", 0.0254, 0.1869, 0], ["In", "4g", 0.1052, 0.4255, 0], ["In", "4g", 0.1434, 0.0332, 0], ["In", "4g", 0.1606, 0.71, 0], ["Se", "4g", 0.3433, 0.425, 0], ["Se", "4g", 0.3482, 0.0961, 0], ["Se", "4g", 0.3608, 0.7705, 0]], "relaxed_in": "r²SCAN+D3", "starting_structure": "a calculated one from the Materials Project"}, "values": {"longitudinal_sound_speed_of_a_polycrystal_in_km/s": 3.09, "shear_sound_speed_of_a_polycrystal_in_km/s": 1.75, "Debye_mean_of_the_sound_speeds_in_km/s": 1.92, "highest_sound_speed_in_any_direction_in_km/s": 3.48, "lowest_sound_speed_in_any_direction_in_km/s": 1.29, "acoustic_impedance_of_a_polycrystal_in_MRayl": 18.4, "Debye_temperature_from_the_elastic_constants_in_K": 189, "least_lattice_thermal_conductivity_at_300_K_by_Cahill's_model_in_W/(m_K)": 0.39, "lattice_thermal_conductivity_at_300_K_by_Slack's_formula_in_W/(m_K)": 0.9}, "notes_on_the_results": {"notes": ["Sound, from the elastic constants by the DFT code's r²SCAN+D3: in a polycrystal 3.09 km/s lengthwise and 1.75 in shear, from a bulk modulus of 32.7 GPa, a shear modulus of 18.1 GPa and a density of 5.95 g/cm³. Its acoustic impedance is 18.4 MRayl.", "The three waves' speeds in km/s are 3.31, 1.76 and 1.70 along a; 2.53, 2.15 and 1.76 along b; 3.36, 2.15 and 1.70 along c. Over all directions they range from 1.29 to 3.48.", "Debye temperature: 189 K, from a mean speed of 1.92 km/s, which is over the single crystal's directions and weights the slowest waves most.", "Cahill's model gives 0.39 W/(m K) at 300 K for the conductivity that its lattice would have as a glass, which is roughly the least that it could have.", "Slack's formula gives 0.93 W/(m K) at 300 K, for 28 atoms in the primitive cell and a Grüneisen parameter of 1.58, which is only guessed from Poisson's ratio, 0.27. No scattering of phonons was calculated."]}, "run_times": {"this_calculation": ["r²SCAN+D3 relaxation in a fixed cell for the elastic constants, 7 runs (28 atoms, 300 k-points): from 3.0 min (3 steps) to 14 min (8 steps) on 16 vCPUs (AMD EPYC), summing to 61 min.", "r²SCAN+D3 single point for the elastic constants (28 atoms, 300 k-points): 62 s on 16 vCPUs (AMD EPYC).", "Together these used 17 vCPU-hours."]}}